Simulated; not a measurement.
{"formula": "La4FeGa3O12", "space_group": "P-1", "property": "altermagnetism and spin splitting", "method": {"name": "r²SCAN+U (U = 2.5 eV on Fe)", "program": "dft", "known_error": "Its classing of a given order agreed with a second analysis for all 137 antiferromagnets in our tests, so it is as sure as the calculated order and structure."}, "notes": ["These values belong to the calculated collinear order, which may well not be the real one, and another order would have others.", "In the calculated order, spins are opposed in all of the Fe–Fe pairs at 5.52 Å and in none at 5.56 Å. The real crystal's pattern can be another.", "The remaining notes are on the crystal's structure and ground state.", "In our tests on oxides, the gap in r²SCAN with a U missed measured ones by 0.5 eV on average, and was about as often too wide as too narrow.", "r²SCAN+U can choose the wrong magnetic order, or give one to a crystal that really has none."], "structure": {"cell": {"a": 5.519, "b": 5.515, "c": 9.541, "alpha": 106.86, "beta": 90.21, "gamma": 119.52}, "sites": [["La", "2i", 0.1193, 0.2448, 0.3759], ["La", "2i", 0.3825, 0.7573, 0.1259], ["Fe", "1a", 0, 0, 0], ["Ga", "1f", 0.5, 0, 0.5], ["Ga", "2i", 0.2488, 0.4986, 0.7489], ["O", "2i", 0.0483, 0.6701, 0.8729], ["O", "2i", 0.1469, 0.2095, 0.8524], ["O", "2i", 0.1056, 0.7917, 0.396], ["O", "2i", 0.3544, 0.7899, 0.6447], ["O", "2i", 0.4005, 0.2115, 0.1054], ["O", "2i", 0.4497, 0.3245, 0.6243]], "relaxed_in": "r²SCAN+U (U = 2.5 eV on Fe)", "starting_structure": "a calculated one from the Materials Project"}, "values": {"is_altermagnet": false, "largest_spin_moment_within_a_sphere_μB": 3.98}, "ground_state": {"method": "r²SCAN+U", "program": "dft", "energy_above_hull_meV_per_atom": 8, "magnetic_order": "antiferromagnetic"}, "notes_on_the_results": {"notes": ["It isn't an altermagnet, since a translation takes one spin's atoms to the other's, which makes the two spins' bands the same at every k-point. None of the orders that were searched is one."]}}